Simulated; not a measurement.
{"formula": "Ba2N2S", "space_group": "C2/c", "property": "effective masses", "method": {"name": "r²SCAN+rVV10 without spin–orbit coupling or phonons, as the bare bands' conductivity masses, averaged over each edge's carriers at 300 K", "program": "The DFT code and BoltzTraP2 26.3.1", "known_error": "We have no test on magnets, whose masses depend strongly on the functional."}, "notes": ["A carrier's mass is the harmonic mean over directions.", "The distance to the next band is the least at one k-point, among the states within 0.1 eV of the edge.", "The masses are averaged over magnetic domains.", "The moments are held in their order, which a real crystal may have lost at 300 K. Another order, even of nearly the same energy, can halve or double a heavy mass.", "The remaining notes are on the crystal's structure and ground state.", "r²SCAN+rVV10 can choose the wrong magnetic order, or give one to a crystal that really has none."], "caution": "Some of these results are doubtful; see the notes after them.", "structure": {"cell": {"a": 14.892, "b": 4.409, "c": 7.55, "beta": 102.65}, "sites": [["Ba", "8f", 0.129, 0.2136, 0.137], ["N", "8f", 0.2275, 0.3522, 0.5248], ["S", "4e", 0, 0.7184, 0.25]], "relaxed_in": "r²SCAN+rVV10", "starting_structure": "a calculated one from the Alexandria database"}, "values": {"electron_mass_mₑ": 0.92, "electron_masses_by_direction_mₑ": {"along b": 0.75, "at 14° from [101]": 0.9, "at 23° from [10−1]": 1.2}, "electron_density_of_states_mass_mₑ": 0.97, "effective_density_of_conduction_states_at_300_K_per_cm3": 2.4e+19, "distance_to_the_next_conduction_band_of_its_spin_eV": 0.06, "hole_mass_mₑ": 2.7, "hole_masses_by_direction_mₑ": {"at 8° from c": 1.9, "along b": 2.0, "at 8° from the normal to the bc plane": 13}, "hole_density_of_states_mass_mₑ": 4.8, "effective_density_of_valence_states_at_300_K_per_cm3": 2.6e+20, "distance_to_the_next_valence_band_of_its_spin_eV": 0.15}, "ground_state": {"method": "r²SCAN+rVV10", "program": "dft", "energy_above_hull_meV_per_atom": 32, "magnetic_order": "antiferromagnetic"}, "notes_on_the_results": {"notes": ["The gap of these bands, 0.52 eV, is well under HSE06's, 1.28, so their edges may be other states than the real ones, or have other shapes.", "The magnetic cell is twice as large as the crystal's primitive cell. That folds the bands, so the next band can be the same one, brought from another wavevector.", "The remaining notes are on the crystal's structure and ground state.", "In its magnetic order, a distortion shifts atoms by up to 0.01 Å, which is averaged out in the structure that is given.", "Where a spin is spread over several atoms, as here, the gap in r²SCAN+rVV10 was typically about half of HSE06's in our tests."]}, "run_times": {"this_property": ["r²SCAN+rVV10 single point with band energies, 6 runs (20 atoms, 96 k-points, spin-polarised): from 37 s (bands at 1 k-point) to 2.0 min (bands at 320 k-points) on 16 vCPUs (AMD EPYC), summing to 8.7 min.", "BoltzTraP2, band interpolation and Boltzmann transport (20 atoms, 16 bands, 568 irreducible k-points): 9 s on 4 vCPUs (AMD EPYC).", "Together these used 2.3 vCPU-hours."]}}